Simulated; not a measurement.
{"step": "MoH2(EtCp)2* → MoH2(cyclo[C(CH2CH2)CHCHCHCH])(EtCp)* + H*", "covered_by": "H*, 16 in the cell, or 9.1 a nm²", "abbreviations": {"EtCp": "ethylcyclopentadienyl, C7H9"}, "face": "Mo(110)", "about": "Part of a network of reactions for the thermal atomic layer deposition of Mo on itself. The slab was cut from the crystal at rev-vdW-DF2's lattice (a = 3.149 Å), and is 6.7 Å thick, with its lowest 50% of atoms held. In rev-vdW-DF2's tests of this slab with Cl, CO and an adatom, a finer k-mesh than the energies' moved an energy of adsorption by up to 0.03 eV (1.5%), a wider cell (where the site was the same) by 0.02 eV (0.8%), and more held layers by 0.02 eV (0.9%), where the percentages are of those energies' mean size. ", "method": "Plane-wave PAW DFT in our DFT code. rev-vdW-DF2 made the structures and vibrations, from starts that learned potentials proposed, and r²SCAN+rVV10, optB88-vdW and RPBE are single points on those structures. optB88-vdW is close kin to rev-vdW-DF2, so their agreement shows little. RPBE has no dispersion, so it binds large fragments too weakly, to the slab and to each other. A star marks what is adsorbed. Energies are electronic, with no zero-point energy unless they say so. PET-MAD ran with D3 dispersion. The slab is Mo100, with its lowest 50 atoms held, in a cell of 1.75 nm² by 25 Å, with a dipole correction. Its k-mesh is 2×2 shifted for structures and 3×3 for energies, which are extrapolated from a Gaussian smearing of 0.2 eV. Each energy had a search for lower electronic states. rev-vdW-DF2's also tested for a magnet, and the other methods have spin only where it found one. In a bond or a structure the slab's atoms are marked (s) and the layer's (l), and z is from the slab's highest atom under the layer alone. Atoms count as bonded within 1.22 times the sum of their covalent radii plus 0.1 Å, and hollows of different stacking aren't told apart. Wavenumbers are with the slab held still, so by the reduced mass the stretch of a bond to one of its atoms is too low, by up to about half where that atom is much the lighter. The layer is held still too, so the stretch of a heavy atom's bond to one of its light atoms can be several times too low. The layer's copies are spectators, and whatever the equation names is added to them. Every structure has that same count, which stay whole on the slab but are arranged anew, and its energy is taken against the layer alone, as its own search arranged it, which needn't be the lowest way. What is added can squeeze the spectators into the rest of a small cell, which can cost more than on a wide face at this coverage. Only a metal atom that is added, bare or in a complex, may bond to spectators, and not if one of its ligands is their like. Any other bond to one counts as another species, and so as another step. Whether such a layer would form, or last at a process's temperature, isn't tested here. Each reactant and product is at its lowest found, in a cell of its own with the whole layer. But MoH2(EtCp)2* was sought by landing the free molecule, so a lower form may lie behind a barrier. A path may pass through such a form, and the values still count from the given one.", "the_layer_alone_in_rev-vdW-DF2": {"copies_by_their_bonds": {"H to 3 Mo": 16}}, "search": "The learned potential PET-MAD began 18 scans and 40 guesses with the bonds half made, tried tops in 64 further arrangements of the spectators, and refined the lowest. DFT tried 2 of its lowest paths, and a lower one may exist. Moves between sites, of the spectators too, are taken to be faster than the step.", "known_errors": ["Against 15 barriers of small molecules on Ru, Rh, Ir and NiAl, derived from measurements (three are those of functionals that match molecular beams, one of them RPBE), the mean absolute error was 0.41 eV (46% of the mean size) in rev-vdW-DF2, 0.50 (55%) in r²SCAN+rVV10, 0.35 (39%) in optB88-vdW and 0.16 (18%) in RPBE. On average rev-vdW-DF2 put the 7 from the gas 0.56 eV (77%) too low, the 5 splittings on the surface 0.29 eV (31%) too low and the 3 recombinations 0.28 eV (22%) too high. In rev-vdW-DF2, 29 differences between them of over 0.2 eV (0.87 on average) were 58% off, and 86% had the right sign. So rev-vdW-DF2 missed our pass mark (0.2 eV and 25%, with differences under 50% off and 85% right in sign). RPBE met it. Trends between faces are barely tested. No measured case had a halogen, a precursor or a large ligand, or was on Mo or a silicide.", "In all 26 whole reactions that were checked against tabulated enthalpies (of metal halides, carbonyls and RuO₄), all four methods put the way from the gaseous precursor to the film too far uphill, by a mean 1.6 to 1.9 eV a molecule (47% to 57% of the mean size). Their spread doesn't show this error, and how it's shared among the steps is unknown.", "That check is of clean faces. Among spectators only two values were checked, water's binding among O on Ru and CO's barrier to burning among O on Rh (with 0.44 of a layer, against the measured 0.5), and the mean absolute error was 0.18 eV (20% of the mean size) in rev-vdW-DF2, 0.33 (37%) in r²SCAN+rVV10, 0.18 (21%) in optB88-vdW and 0.27 (30%) in RPBE. These are too few for a pass.", "A lower arrangement may exist. A fragment that is no step's reactant has seldom had such a start.", "Of 161 random states and tops on covered faces, a search twice as long from another seed found one lower by over 0.1 eV for 29 (18%), by 1.12 eV at most, and only a higher one for 25. It found one for 1 of the 2 that had none.", "In 14 random cases with no spin in the narrower cells, VASP's r²SCAN+rVV10 gave the saddles' heights over their two ends within 0.008 eV of this program's on average (1.0% of their mean size), and 0.04 eV at worst."], "outcome": "The top is a saddle that was converged on DFT's forces, with a negative curvature along its mode. DFT relaxations from its two sides gave the structures before and after it. Those could stop at 0.05 eV/Å, so either may be a shelf and no true minimum.", "top_above_the_reactants_eV": {"covered": {"rev-vdW-DF2": 0.93, "r²SCAN+rVV10": 0.95, "optB88-vdW": 1.03, "RPBE": 1.27, "range": "0.34 eV, 33% of their mean size (0.10 eV without RPBE)"}, "clean": {"rev-vdW-DF2": 0.7, "r²SCAN+rVV10": 0.72, "optB88-vdW": 0.79, "RPBE": 1.02}}, "top_above_the_free_molecule_eV": {"covered": {"rev-vdW-DF2": -3.46, "r²SCAN+rVV10": -3.92, "optB88-vdW": -3.2, "RPBE": -0.42, "range": "3.50 eV, 127% of their mean size (0.72 eV without RPBE)", "signs": "agree"}, "clean": {"rev-vdW-DF2": -4.07, "r²SCAN+rVV10": -4.5, "optB88-vdW": -3.8, "RPBE": -1.16}}, "rise_of_the_top_from_the_clean_face_eV": {"rev-vdW-DF2": 0.61, "r²SCAN+rVV10": 0.59, "optB88-vdW": 0.6, "RPBE": 0.74, "range": "0.15 eV, 24% of their mean size (0.02 eV without RPBE)", "signs": "agree"}, "entrance": "PET-MAD pressed the molecule through the layer onto the slab and lifted it off in several ways, and DFT relaxed only the highest point of the lowest one or two, with the height of its centre held and springs that keep its bonds from stretching far, which can raise it. A point whose layer then moved by over 0.8 Å is passed over, so the easiest way in may be lower. It lay 2.0 Å from the slab, and at -0.92 eV against the free molecule in rev-vdW-DF2. So no clear barrier over the gas was seen, but the potential may hide one further in.", "rates": {"about": "By transition-state theory, at kT/h over the highest in free energy of the top and the two sides, with no tunnelling, diffusion or count of equivalent paths. Where two fragments meet, a constant is per site, and is to be multiplied by both coverages. The adsorbate's atoms vibrate harmonically on a rigid slab, with imaginary modes and those under 50 cm⁻¹ raised to that, which understates the entropy of what is loosely bound. They leave out the layer's own vibrations and the entropy of its arrangements. The products apart have no energy here, so no rise to them is counted.", "°C": [200, 300, 400], "forward": {"rev-vdW-DF2_zero_point_change_to_the_top_eV": -0.15, "rev-vdW-DF2_prefactor_over_the_top_at_300_°C_per_s": "5.9e+11", "log10_rate_constant_per_s": {"rev-vdW-DF2": [3.4, 4.9, 5.9], "r²SCAN+rVV10": [3.2, 4.7, 5.8], "optB88-vdW": [2.4, 4.0, 5.2], "RPBE": [-0.3, 1.9, 3.3], "range": [3.7, 3.0, 2.6], "range_without_RPBE": [1.0, 0.9, 0.7]}}, "from_the_gas": {"about": "Of an ideal gas that is trapped at every collision, and then either leaves or takes this step, on 15 sites a nm². It assumes a free way to where the path begins, which may be a ready hole in the layer, so the real chance may be orders of magnitude lower.", "collisions_per_site_and_s_at_10_Pa": [4800.0, 4400.0, 4000.0], "log10_chance_per_collision_if_the_way_in_is_free": {"rev-vdW-DF2": [0.0, 0.0, 0.0], "r²SCAN+rVV10": [0.0, 0.0, 0.0], "optB88-vdW": [0.0, 0.0, 0.0], "RPBE": [-0.1, -0.9, -1.6], "range": [0.1, 0.9, 1.6], "range_without_RPBE": [0.0, 0.0, 0.0]}}}, "in_rev-vdW-DF2": {"apart": {"MoH2(EtCp)2*": "Mo to 4 Mo; C to 1 Mo (×2); C to 2 Mo (×2); C to 3 Mo; H to 1 Mo (×2)", "H*": "H to 3 Mo"}, "along_the_path": {"before": {"eV_against_the_top_on_the_structures_mesh": -0.77, "parting_C2–H5_Å": 1.1, "bonded": "Mo to 4 Mo; C to 1 Mo (×2); C to 3 Mo (×2); C to 2 Mo; H to 1 Mo (×2)"}, "top": {"eV_against_the_top_on_the_structures_mesh": 0.0, "parting_C2–H5_Å": 1.55, "bonded": "Mo to 4 Mo; C to 1 Mo (×3); H to 2 Mo; C to 3 Mo; C to 2 Mo (×2); H to 1 Mo (×2)"}, "after": {"eV_against_the_top_on_the_structures_mesh": -0.59, "parting_C2–H5_Å": 2.48, "bonded": "Mo to 4 Mo; C to 1 Mo (×3); H to 3 Mo; C to 2 Mo (×2); C to 3 Mo; H to 1 Mo (×2)"}}, "at_the_top": {"bonds_to_the_slab_Å": {"Mo1–Mo(s)": [2.66, 2.78, 2.94, 3.17], "C2–Mo(s)": [2.41], "H5–Mo(s)": [1.82, 2.15], "C9–Mo(s)": [2.17], "C10–Mo(s)": [2.42, 2.6, 2.65], "C12–Mo(s)": [2.15], "C14–Mo(s)": [2.35, 2.45], "C16–Mo(s)": [2.39, 2.68], "H34–Mo(s)": [1.91], "H35–Mo(s)": [1.92]}, "own_bonds_Å": {"C2–C6": 1.51, "C6–C9": 1.5, "C9–C10": 1.45, "Mo1–C12": 2.36, "C10–C12": 1.49, "Mo1–H13": 2.09, "C12–C14": 1.51, "C9–C16": 1.47, "C14–C16": 1.52, "C18–C22": 1.53, "Mo1–C25": 2.32, "C22–C25": 1.5, "Mo1–C26": 2.32, "C25–C26": 1.44, "Mo1–C28": 2.38, "C26–C28": 1.43, "Mo1–C30": 2.37, "C28–C30": 1.42, "Mo1–C32": 2.33, "C25–C32": 1.44, "C30–C32": 1.42, "Mo1–H34": 1.81, "Mo1–H35": 1.84}, "bader_charge_e": -1.64, "bader_charges_e": {"Mo1": 0.88, "C2": -0.19, "C6": 0.08, "C9": -0.16, "C10": -0.27, "C12": -0.35, "C14": -0.29, "C16": -0.28, "C18": 0.03, "C22": 0.07, "C25": -0.12, "C26": -0.14, "C28": -0.13, "C30": -0.11, "C32": -0.15}, "work_function_eV": {"the_layer_alone": 4.84, "with_it": 3.78}, "wavenumbers_cm-1": "1015i 49 52 68 82 97 100 120 139 172 184 197 221 226 245 256 286 302 313 335 351 353 399 418 436 484 524 543 550 574 579 615 618 626 692 742 761 784 793 800 804 822 833 835 846 856 886 889 892 917 928 969 977 994 1014 1036 1044 1046 1052 1057 1073 1084 1100 1117 1160 1191 1198 1209 1212 1216 1241 1247 1298 1307 1326 1343 1344 1364 1379 1392 1393 1405 1417 1423 1440 1449 1455 1648 2698 2850 2901 2902 2918 2938 2940 2945 2974 2987 3003 3007 3017 3113 3130 3140 3145", "to_the_nearest_spectators_Å": ["H29–H(l) 2.26", "H15–H(l) 2.37", "C2–H(l) 2.45"], "structure_Å": "Mo1 0.00 0.00 2.18; C2 3.22 -6.34 2.45; H3 3.10 -7.27 3.02; H4 4.28 -6.07 2.48; H5 2.25 -6.88 1.37; C6 2.36 -5.21 2.98; H7 2.61 -4.99 4.04; H8 1.29 -5.52 2.96; C9 2.47 -3.95 2.16; C10 1.30 -3.12 1.94; H11 0.31 -3.49 2.27; C12 1.65 -1.69 2.19; H13 1.30 -1.30 3.18; C14 3.14 -1.64 1.99; H15 3.67 -0.89 2.60; C16 3.63 -3.07 1.96; H17 4.59 -3.34 2.42; C18 2.68 2.16 4.17; H19 2.93 1.81 3.16; H20 2.21 3.16 4.07; H21 3.62 2.30 4.73; C22 1.76 1.18 4.89; H23 2.27 0.21 5.00; H24 1.58 1.54 5.92; C25 0.42 0.96 4.25; C26 -0.34 1.90 3.47; H27 0.00 2.88 3.14; C28 -1.64 1.36 3.24; H29 -2.47 1.86 2.74; C30 -1.69 0.07 3.84; H31 -2.54 -0.61 3.80; C32 -0.44 -0.17 4.46; H33 -0.17 -1.07 5.02; H34 -0.92 -1.53 1.87; H35 1.59 0.79 1.69; Mo(s) -1.13 -1.29 -0.02; Mo(s) -1.92 1.25 0.00; Mo(s) 1.64 -1.25 0.09; Mo(s) 0.78 1.36 0.04; Mo(s) 3.41 -6.45 0.05; Mo(s) 0.73 -6.46 -0.10; Mo(s) 2.54 -3.89 0.00; Mo(s) -0.21 -3.84 -0.06; Mo(s) 4.32 -1.28 -0.01; Mo(s) 5.22 -3.81 -0.06; H(l) -1.57 3.02 1.02; H(l) 4.79 0.44 0.99; H(l) 4.83 -7.39 0.93"}}, "doubts": ["Some of these results are doubtful; see the notes after them."], "notes_on_the_results": {"doubts": ["MoH2(EtCp)2* has a ring that lies on the surface, and holds its Mo by only one carbon, so it's well on the way to splitting.", "MoH2(EtCp)2* on the clean face has a ring that lies on the slab, and holds its Mo by only one carbon, so it's well on the way to splitting.", "On PET-MAD 36 of 112 starts of MoH2(EtCp)2* on the clean face broke up, so it may split as it lands. Its state is only the lowest that stayed whole."]}, "run_times": ["a search for a fragment's layers with the learned potential PET-MAD (142 atoms): 2,122 s on 16 vCPUs (AMD EPYC).", "anneals by molecular dynamics, and relaxations with a learned potential, and not DFT (116 atoms): 119 s on one shared H100.", "relaxations with a learned potential, and not DFT (116 atoms): 2 s on one shared H100.", "rev-vdW-DF2 relaxation of a slab in our DFT code, 4 runs (116 atoms): 77 to 88 s each on 16 vCPUs (AMD EPYC).", "rev-vdW-DF2 single point on a slab in our DFT code, with a search for lower electronic states, 3 runs (116 to 151 atoms): 43 to 1,411 s each on 16 vCPUs (AMD EPYC, Intel Xeon).", "a search for a fragment's poses with the learned potential PET-MAD (135 atoms): 2,221 s on 16 vCPUs (Intel Xeon).", "a search for a step's saddles with the learned potential PET-MAD, 2 runs (135 to 151 atoms): 1,180 to 1,568 s each on 16 vCPUs (AMD EPYC, Intel Xeon).", "a search for a fragment's poses among spectators with the learned potential PET-MAD (151 atoms): 2,245 s on 16 vCPUs (Intel Xeon).", "rev-vdW-DF2 search for a saddle and its ends in our DFT code, with the learned potential PET-MAD choosing the steps (151 atoms): 1,835 s on 16 vCPUs (AMD EPYC).", "a run of our DFT code that needed more memory (116 atoms): 374 s on 16 vCPUs (AMD EPYC).", "rev-vdW-DF2 single point on a slab in our DFT code, with a search for lower electronic states (116 atoms): 253 s on 32 vCPUs (AMD EPYC).", "r²SCAN+rVV10 single point on a slab in our DFT code, with a search for lower electronic states, 2 runs (116 to 151 atoms): 295 to 418 s each on 16 vCPUs (AMD EPYC).", "optB88-vdW single point on a slab in our DFT code, with a search for lower electronic states, 2 runs (116 to 151 atoms): 85 to 134 s each on 16 vCPUs (AMD EPYC).", "RPBE single point on a slab in our DFT code, with a search for lower electronic states, 2 runs (116 to 151 atoms): 61 to 88 s each on 16 vCPUs (AMD EPYC).", "rev-vdW-DF2 force constants of an adsorbate by finite differences in our DFT code, 6 runs (151 atoms): 1,185 to 4,250 s each on 16 vCPUs (AMD EPYC, Intel Xeon)."]}